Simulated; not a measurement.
{"formula": "La2SnS5", "space_group": "Pbam", "property": "point defect", "of": {"defect": "Sn vacancy"}, "method": {"name": "HSE06 supercell at one k-point, with the atoms held where r²SCAN left them after a search in PBEsol, and corrected for its size", "program": "VASP 6.6.1, with our DFT code for the band gap and the permittivities, and pydefect 0.10.1 for the correction", "known_error": "This sort of defect wasn't checked systematically, but donors' levels deeper than 0.1 eV were 0.3 eV from measured ones on average, and anion vacancies' 0.5 eV."}, "notes": ["Charges from +2 to −4 were calculated, in a supercell of 64 atoms whose images lie 11.3 Å apart. There, at one mean-value k-point, away from Γ, VASP relaxed 34 defect structures with PBEsol, and then, with r²SCAN, the best at each charge that the defect held. A relaxation stops, often at its first step in the second functional, once it is predicted to gain under 4 meV more in the first or 8 meV in the second, and that gain is counted. One that runs out of steps may have up to 50 meV left. The size correction (after Kumagai and Oba) uses a static permittivity of 22 to 27 by axis, from our DFT code's perturbation theory with r²SCAN. That functional gives this crystal a direct gap of only 0.31 eV, so the permittivity is a rough one, from a coarse k-mesh that avoids the points of high symmetry.", "At a charge of −2 or above, the vacancy's holes can bond the anions around it in many ways. So further starting structures brought those anions together, or moved one towards the empty site. The most promising new structures, if any, were also relaxed in r²SCAN, and count where it finds them clearly lower. A still lower one isn't ruled out.", "Only the nearest neighbours are listed, so longer bonds may be left out."], "caution": "The crystal's structure or ground state is in some doubt; see the notes after the results.", "values": {"host_band_gap_eV": 0.59, "stable_charges": [0], "transition_levels": []}, "structure": {"cell": {"a": 7.978, "b": 11.352, "c": 4.024}, "sites": [["La", "4g", 0.0742, 0.3312, 0], ["Sn", "2b", 0, 0, 0.5], ["S", "2d", 0, 0.5, 0.5], ["S", "4g", 0.1867, 0.0697, 0], ["S", "4h", 0.1431, 0.7987, 0.5]], "relaxed_in": "r²SCAN", "starting_structure": "a calculated one from the Materials Project"}, "ground_state": {"method": "r²SCAN", "program": "our DFT code", "energy_above_hull_meV_per_atom": 0, "magnetic_order": "none"}, "notes_on_the_results": {"notes": ["VASP then ran HSE06 on two of the defect's structures and on the perfect cell, with the atoms held. Those are the states that were stable in r²SCAN or might become so, and the hybrid hasn't tested any other charge. The valence-band top is the perfect cell's highest level, moved by r²SCAN's step from its k-point to the true top, and the gap of 0.6 eV is HSE06's by our DFT code. These values leave out spin–orbit coupling, which hardly changes the ground state's gap.", "The defect is neutral at every Fermi level, with no level found in the gap. No positive state was found to be stable in the gap. No negative state was found to be stable in the gap (though the crossing (0/−2) lies only 0.30 eV inside the conduction band).", "Counting from the valence-band top, the study from r²SCAN's energies, in the same gap, has no level in the gap.", "At a charge of 0, one S atom nearby moves 2.1 Å, into the empty site, and then has 2 S at 2.06 to 2.13 Å.", "The remaining notes are on the crystal's structure and ground state.", "In r²SCAN, a gap as narrow as this crystal's is often half the real one, or less."]}, "run_times": {"this_property": ["Our DFT code, r²SCAN single point (16 atoms, 24 k-points): 13 s on 4 vCPUs (AMD EPYC).", "Our DFT code, HSE06 single point with band energies, 2 runs (16 atoms, 48 k-points): 2.0 min (bands at 1 k-point) and 2.6 min (bands at 4 k-points) on 32 vCPUs (AMD EPYC).", "Our DFT code, r²SCAN single point with band energies (16 atoms, 72 k-points, bands at 4 k-points): 24 s on 4 vCPUs (AMD EPYC).", "Our DFT code, r²SCAN DFPT permittivity and Born charges with their ground state (16 atoms, 30 k-points): 2.5 min on 16 vCPUs (AMD EPYC).", "Our DFT code, r²SCAN DFPT Γ-point phonons with their ground state (16 atoms, 30 k-points): 21 min on 16 vCPUs (AMD EPYC).", "pydefect, finite-size charge corrections, 31 runs: 2 to 4 s each on 4 vCPUs, summing to 72 s.", "Its runs, timed or not, include those on the perfect crystal, and the semilocal search for the defect's structures."]}}